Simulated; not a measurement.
{"formula": "Ba5Sr4Ca4", "space_group": "Cm", "property": "magnetic ground state among collinear orders", "method": {"name": "r²SCAN", "program": "dft", "known_error": "On metals with no moment on V to Ni or in an f shell in our tests, it told rightly whether a magnet has a net moment or is an antiferromagnet in 4 of 7, gave moments to 7 of 18 that have no magnetic order, and made weak magnets' moments several times too large. Its competing phases and elements may have used any of our builds. Put on one zero, their energies agreed within 0.13 meV per atom in nine of ten, but about one magnetic run in fifty ended in another state."}, "notes": ["The moments are spins alone, and a site's is that within a sphere whose radius is about 0.4 of its atom's shortest bond.", "A label such as Ba4 counts that element's sites, in the structure's order.", "The polarisation is averaged over about 0.1 eV."], "caution": "Some of these results are doubtful; see the notes after them.", "structure": {"cell": {"a": 24.94, "b": 4.654, "c": 17.685, "beta": 134.7}, "sites": [["Ba", "2a", 0, 0, 0], ["Ba", "2a", 0.0969, 0, 0.69], ["Ba", "2a", 0.2396, 0, 0.0804], ["Ba", "2a", 0.5313, 0, 0.8228], ["Ba", "2a", 0.8268, 0, 0.5742], ["Sr", "2a", 0.2966, 0, 0.7421], ["Sr", "2a", 0.3995, 0, 0.4507], ["Sr", "2a", 0.6983, 0, 0.2407], ["Sr", "2a", 0.7941, 0, 0.9422], ["Ca", "2a", 0.135, 0, 0.359], ["Ca", "2a", 0.4704, 0, 0.1673], ["Ca", "2a", 0.608, 0, 0.5029], ["Ca", "2a", 0.9343, 0, 0.2992]], "relaxed_in": "r²SCAN", "starting_structure": "a calculated one from the Alexandria database"}, "values": {"magnetic_order": "ferromagnetic", "kind_of_order_is_decided_in_this_method": true, "net_moment_μB_per_formula_unit": 0.8, "magnetisation_T": 0.013, "site_moments_μB": {"Ba4": -0.03, "Ba1": 0.04, "Ca2": 0.06, "Ca1": 0.05}, "spin_polarisation_at_fermi_level_percent": 4, "list_of_orders": [{"order": "parallel spins with another filling of the orbitals", "energy_meV_per_magnetic_atom": -9.2}, {"order": "parallel spins", "energy_meV_per_magnetic_atom": 0}, {"order": "no moments", "energy_meV_per_magnetic_atom": 123}]}, "ground_state": {"method": "r²SCAN", "program": "dft", "energy_above_hull_meV_per_atom": 13}, "notes_on_the_results": {"notes": ["By their coarse meshes of k-points, the list's energies can be several meV off.", "The crystal's relaxation began in space group I4/m with 13 atoms in the primitive cell, and didn't keep that symmetry.", "DFT often gives a metal weak moments that the real one lacks, so this one's may not be real.", "This is the lowest state found from seven collinear starts. The list's distances and energies, per magnetic atom, are from rougher runs with fewer k-points, on the structure to which parallel spins first relaxed. The lowest of them is this state. The atoms that count as magnetic here are 1/5 of the Ba and half of the Ca.", "Parallel spins gain 17.0 meV per magnetic atom by a distortion that changes the crystal's symmetry, to which an opposed start led. No other order was obtained there, so none is compared with it."]}}